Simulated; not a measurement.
{"formula": "CaVAsO6", "space_group": "P-31c", "property": "lattice thermal conductivity", "of": {"temperature_K": 300}, "method": {"name": "harmonic phonons by finite displacements in r²SCAN", "program": "Our DFT code for the forces and phonopy 4.13 for the interpolation, with our own scripts for the force constants and sums", "known_error": "In our tests of r²SCAN, 11 of 136 crystals with a measured structure had an imaginary mode, and in 7 crystals whose lowest mode was at 20i to 73i cm⁻¹, VASP's lay within 9 cm⁻¹ of it."}, "notes": ["The remaining notes are on the crystal's structure and ground state.", "The gap in r²SCAN is typically 20 to 30% too narrow, by our tests."], "caution": "Some of these results are doubtful; see the notes after them.", "values": {"conductivity_W_per_m_K": null}, "structure": {"cell": {"a": 4.913, "c": 10.053}, "sites": [["Ca", "2b", 0, 0, 0], ["V", "2c", "1/3", "2/3", 0.25], ["As", "2d", "2/3", "1/3", 0.25], ["O", "12i", 0.0067, 0.383, 0.6476]], "relaxed_in": "r²SCAN", "starting_structure": "a calculated one from the Alexandria database"}, "ground_state": {"method": "r²SCAN", "program": "our DFT code", "energy_above_hull_meV_per_atom": 62, "magnetic_order": "none"}, "notes_on_the_results": {"notes": ["No conductivity was calculated, since the Boltzmann equation needs every phonon to be real.", "There are imaginary modes at 2 of the 4 wavevectors that were calculated. The lowest calculated mode is 76i cm⁻¹ at Γ. It has 50% of its kinetic energy on V and 41% on As, and moves the atoms mostly along c. V moves furthest. So the crystal would distort at 0 K, unless zero-point motion prevents it. Heat can make such a structure stable, which harmonic phonons can't show."]}, "run_times": {"this_property": ["Our DFT code, r²SCAN single point (18 atoms, 192 k-points): 16 s on 4 vCPUs (AMD EPYC).", "Our DFT code, r²SCAN single point, 47 runs: from 11 s (18 atoms, 192 k-points) to 54 s (36 atoms, 96 k-points) on 16 vCPUs (AMD EPYC), summing to 22 min.", "Our DFT code, r²SCAN DFPT permittivity and Born charges with their ground state (18 atoms, 75 k-points, further k-points of its own for the field's response): 17 s on 16 vCPUs (AMD EPYC).", "phonopy, phonon spectrum and thermal properties from given force constants (18 atoms): 8 s on 4 vCPUs (AMD EPYC).", "phonopy, phonon density of states from given force constants (18 atoms): 5 s on 4 vCPUs (AMD EPYC).", "Together these used 5.9 vCPU-hours."]}}